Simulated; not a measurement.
{"formula": "Ca5Ag4Au", "space_group": "P4/mmm", "property": "orbital make-up of the electronic states", "method": {"name": "r²SCAN, with Löwdin's projections of the states", "program": "our DFT code", "known_error": "In our tests on 61 crystals, our DFT code and VASP agreed within 0.05 eV on a centre and 1 point on a share nine times in ten, but another choice of orbitals often changes a share by 10 to 60% of itself, and typically moves a centre by 0.1 eV, or by 0.3 for an early metal's d and 0.7 for a metal's p."}, "notes": ["Our DFT code projects the states on free atoms' orbitals, made orthogonal by Löwdin's method, and our own script averages over energy, so counts and shares are approximate.", "A shell's centre is the mean energy of the middle 80% of its filled states, over all its element's atoms, and its marks are the means around their 10% and 90% points. Its count includes its share of the bonds, so a formally empty shell has one too.", "Energies are from the Fermi level, and states are counted down to −12 eV. A shell may have gaps between its marks, so its centre is a mean and needn't be a level. Weight in a distant band can pull a mark far out, and the centre too.", "Densities of states are of both spins, and are converged to about 5%, except beside narrow peaks and in dips. Those at the Fermi level are averaged over about 0.1 eV, so beside a steep edge they take in its tail.", "The empty d shell of Ca is projected on for the shares, and not for the counts.", "The d shell of Ca is wide enough to take in part of the neighbours' states, so its weight at the Fermi level can be too high.", "These states are calculated without spin–orbit coupling, which would split Au 5d."], "caution": "Some of these results are doubtful; see the notes after them.", "values": {"filled_shells": {"Ag 4d": {"electrons_per_atom": 9.9, "centre_eV": -5.05, "lower_mark_eV": -5.3, "upper_mark_eV": -4.7}, "Au 5d": {"electrons_per_atom": 9.8, "centre_eV": -4.74, "lower_mark_eV": -5.2, "upper_mark_eV": -4.2}}, "states_at_the_fermi_level_per_eV_per_atom": 0.76, "mean_states_per_eV_per_atom_in_ranges_from_the_fermi_level": {"−1.5 to 0 eV": 0.34, "−0.3 to 0 eV": 0.63, "0 to 0.3 eV": 0.75, "0 to 1.5 eV": 0.6}, "shares_at_the_fermi_level_percent": {"Ca 3d": 55, "Ag 4d": 2, "Au 5d": 1, "the rest": 43}, "states_at_the_fermi_level_per_eV_per_atom_of_its_element": {"Ca 3d": 0.83, "Ag 4d": 0.03, "Au 5d": 0.048}}, "structure": {"cell": {"a": 3.672, "c": 18.323}, "sites": [["Ca", "1a", 0, 0, 0], ["Ca", "2g", 0, 0, 0.2016], ["Ca", "2g", 0, 0, 0.405], ["Ag", "2h", 0.5, 0.5, 0.1009], ["Ag", "2h", 0.5, 0.5, 0.3019], ["Au", "1d", 0.5, 0.5, 0.5]], "relaxed_in": "r²SCAN", "starting_structure": "a calculated one from the Alexandria database"}, "ground_state": {"method": "r²SCAN", "program": "our DFT code", "energy_above_hull_meV_per_atom": 31, "magnetic_order": "none"}, "notes_on_the_results": {"notes": ["Within 1.5 eV of the Fermi level the density of states, per eV and atom and averaged over about 0.1 eV, is highest (0.76) at +0.10 eV. Within 1.5 eV of the Fermi level it is lowest (0.21) at −1.25 eV.", "The rest of the states lies in shells that aren't named, such as most elements' outer s, or in no orbital, as between the atoms. At the Fermi level it is so large that the named shells are a poor description. Most metals' empty p shells aren't projected on, so their neighbours' counts and shares take in part of that weight."]}, "run_times": {"this_property": ["Our DFT code, r²SCAN single point with density of states, 2 runs (10 atoms, 300 k-points, 1,296-point k-mesh for the density of states): 22 to 23 s each on 16 vCPUs (AMD EPYC).", "Of these, the runs added for the analysis of the shells (methods run: r²SCAN) used 6.1 vCPU-minutes.", "Of these, the runs added for the analysis of the Fermi level (methods run: r²SCAN) used 5.9 vCPU-minutes.", "A calculation may also rest on runs that weren't added for it."]}}